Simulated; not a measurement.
{"formula": "CrP5O15", "space_group": "Pc", "property": "magnetic ground state among collinear orders", "method": {"name": "r²SCAN+U+rVV10 (U = 1 eV on Cr)", "program": "dft", "known_error": "On oxides and halides with a U in our tests, it told rightly whether a magnet has a net moment or is an antiferromagnet in 158 of 184, missed measured ordered moments by 0.3 μB on average, and gave an order to 10 of 11 that really have none. Its competing phases and elements may have used any of our builds. Put on one zero, their energies agreed within 0.13 meV per atom in nine of ten, but about one magnetic run in fifty ended in another state."}, "notes": ["The moments are spins alone, and a site's is that within a sphere whose radius is about 0.4 of its atom's shortest bond.", "A label such as O2 counts that element's sites, in the structure's order.", "In our tests on oxides, the gap in r²SCAN with a U missed measured ones by 0.5 eV on average, and was about as often too wide as too narrow."], "caution": "Some of these results are doubtful; see the notes after them.", "structure": {"cell": {"a": 5.046, "b": 9.142, "c": 12.81, "beta": 109.25}, "sites": [["Cr", "2a", 0.0098, -0.0069, 0.0012], ["P", "2a", 0.0051, 0.0263, 0.7508], ["P", "2a", 0.4496, 0.1805, 0.9236], ["P", "2a", 0.2761, 0.4693, 0.8269], ["P", "2a", 0.4249, 0.4851, 0.6268], ["P", "2a", 0.5748, 0.1943, 0.5823], ["O", "2a", 0.044, 0.0532, 0.1553], ["O", "2a", 0.1432, 0.4891, 0.0434], ["O", "2a", 0.2678, 0.1345, 0.8006], ["O", "2a", 0.3648, 0.3766, 0.3626], ["O", "2a", 0.2699, 0.1678, 0.5618], ["O", "2a", 0.3271, 0.1193, 1.0053], ["O", "2a", 0.4154, 0.3538, 0.919], ["O", "2a", 0.3963, 0.4114, 0.7351], ["O", "2a", 0.6153, 0.3673, 0.5945], ["O", "2a", 0.574, 0.3695, 0.1498], ["O", "2a", 0.7028, 0.1393, 0.5004], ["O", "2a", 0.7523, 0.1547, 0.9416], ["O", "2a", 0.9631, 0.5305, 0.2925], ["O", "2a", 0.7506, 0.1402, 0.7044], ["O", "2a", 0.9657, 0.059, 0.3438]], "relaxed_in": "r²SCAN+U+rVV10 (U = 1 eV on Cr)", "starting_structure": "a calculated one from the Materials Project"}, "values": {"magnetic_order": "antiferromagnetic", "kind_of_order_is_decided_in_this_method": true, "net_moment_μB_per_formula_unit": 0.0, "site_moments_μB": {"Cr": [2.41, -2.41], "O2": [0.29, -0.29], "O13": [0.34, -0.34], "O10": [0.42, -0.42], "O4": [0.39, -0.39]}, "list_of_orders": [{"order": "the ground state's order (spins opposed in none of the Cr–Cr pairs at 5.05 Å, all at 6.41 Å and all at 9.13 Å)", "energy_meV_per_magnetic_atom": -6.2}, {"order": "spins opposed in none of the Cr–Cr pairs at 5.05 Å, all at 6.41 Å and none at 9.13 Å", "energy_meV_per_magnetic_atom": -3.9}, {"order": "spins opposed in none of the Cr–Cr pairs at 5.05 Å, half at 6.41 Å and all at 9.13 Å", "energy_meV_per_magnetic_atom": -2.9}, {"order": "spins opposed in none of the Cr–Cr pairs at 5.05 Å, half at 6.41 Å and none at 9.13 Å", "energy_meV_per_magnetic_atom": -1.9}, {"order": "parallel spins", "energy_meV_per_magnetic_atom": 0}, {"order": "spins opposed in all of the Cr–Cr pairs at 5.05 Å, none at 6.41 Å and all at 9.13 Å", "energy_meV_per_magnetic_atom": 0.5}]}, "ground_state": {"method": "r²SCAN+U+rVV10", "program": "dft", "energy_above_hull_meV_per_atom": 121}, "notes_on_the_results": {"notes": ["By their coarse meshes of k-points, the list's energies can be several meV off.", "The crystal's relaxation moved far from the starting structure.", "Spins are parallel out to 5.05 Å, and opposed in all of the Cr–Cr pairs at 6.41 Å and in all at 6.72 Å. The spins form alternating (012) layers, 5.0 Å apart.", "This is the lowest state found from 13 collinear starts. The list's distances and energies, per Cr, are from rougher runs with fewer k-points, on the structure relaxed from parallel spins. With the two compared states relaxed and with the full k-points, this state lies 7.5 meV per Cr below parallel spins. The list leaves out further states, from +0.4 up.", "The electrons with a U may settle in several states, and this is the lowest that a search found in this cell."]}}